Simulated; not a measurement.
{"formula": "C14H17NO2", "space_group": "P2_1", "property": "orbital make-up of the electronic states", "method": {"name": "r²SCAN+rVV10, with Löwdin's projections of the states", "program": "our DFT code", "known_error": "In our tests on 61 crystals, our DFT code and VASP agreed within 0.05 eV on a centre and 1 point on a share nine times in ten, but another choice of orbitals often changes a share by 10 to 60% of itself, and typically moves a centre by 0.1 eV, or by 0.3 for an early metal's d and 0.7 for a metal's p."}, "notes": ["Our DFT code projects the states on free atoms' orbitals, made orthogonal by Löwdin's method, and our own script averages over energy, so counts and shares are approximate.", "A shell's centre is the mean energy of the middle 80% of its filled states, over all its element's atoms, and its marks are the means around their 10% and 90% points. Its count includes its share of the bonds, so a formally empty shell has one too.", "Energies are from the valence-band top, and states are counted down to −12 eV. A shell may have gaps between its marks, so its centre is a mean and needn't be a level. Weight in a distant band can pull a mark far out, and the centre too.", "The shares of the highest filled and the lowest empty state are means over any states that are degenerate with them. Those within 0.3 eV can differ, since a flatter band nearby can outweigh that state.", "The rest of the states lies in shells that aren't named, such as most elements' outer s, or in no orbital, as between the atoms.", "The remaining notes are on the crystal's structure and ground state.", "In a crystal of molecules, the gap in r²SCAN+rVV10 was typically 35 to 45% narrower than by G₀W₀ in our tests."], "caution": "Some of these results are doubtful; see the notes after them.", "structure": {"cell": {"a": 7.388, "b": 8.125, "c": 10.024, "beta": 106.43}, "sites": [["C", "2a", 0.0236, 0, 0.0614], ["C", "2a", 0.0227, 0.5725, 0.7169], ["C", "2a", 0.0774, 0.5824, 0.8614], ["C", "2a", 0.133, 0.9765, 0.3497], ["C", "2a", 0.13, 0.6569, 0.6295], ["C", "2a", 0.1788, 0.9046, 0.129], ["C", "2a", 0.2329, 0.8918, 0.2732], ["C", "2a", 0.2202, 0.9319, 0.7278], ["C", "2a", 0.2543, 0.5363, 0.5749], ["C", "2a", 0.3441, 0.1784, 0.8763], ["C", "2a", 0.3753, 0.0617, 0.766], ["C", "2a", 0.4119, 0.3645, 0.308], ["C", "2a", 0.4267, 0.4882, 0.1975], ["C", "2a", 0.4578, 0.7237, 0.6936], ["H", "2a", 0.0166, 0.51, 0.0512], ["H", "2a", 0.0299, 0.7183, 0.5418], ["H", "2a", 0.1774, 0.9692, 0.4624], ["H", "2a", 0.1993, 0.6562, 0.913], ["H", "2a", 0.183, 0.4903, 0.4716], ["H", "2a", 0.1993, 0.2238, 0.8484], ["H", "2a", 0.2574, 0.8409, 0.0685], ["H", "2a", 0.2988, 0.4338, 0.6487], ["H", "2a", 0.2678, 0.3194, 0.2902], ["H", "2a", 0.3531, 0.8173, 0.3275], ["H", "2a", 0.3226, 0.5857, 0.1894], ["H", "2a", 0.3544, 0.1317, 0.6686], ["H", "2a", 0.3722, 0.1163, 0.9769], ["H", "2a", 0.3938, 0.4285, 0.0953], ["H", "2a", 0.4389, 0.284, 0.8883], ["H", "2a", 0.4565, 0.4226, 0.4106], ["H", "2a", 0.4818, 0.1407, 0.218], ["O", "2a", 0.0542, 0.9661, 0.7165], ["O", "2a", 0.4144, 0.6308, 0.5695], ["N", "2a", 0.2709, 0.7776, 0.7014]], "relaxed_in": "r²SCAN+rVV10", "starting_structure": "a measured one from the Crystallography Open Database"}, "values": {"filled_shells": {"C 2p": {"electrons_per_atom": 2.8, "centre_eV": -4.51, "lower_mark_eV": -8.8, "upper_mark_eV": -1.2}, "H 1s": {"electrons_per_atom": 0.7, "centre_eV": -4.87, "lower_mark_eV": -9.5, "upper_mark_eV": -2.1}, "O 2p": {"electrons_per_atom": 4.5, "centre_eV": -2.99, "lower_mark_eV": -7.0, "upper_mark_eV": -0.2}, "N 2p": {"electrons_per_atom": 3.3, "centre_eV": -4.47, "lower_mark_eV": -10.2, "upper_mark_eV": -0.3}}, "shares_within_0.3_eV_of_the_valence_band_top_percent": {"C 2p": 41, "O 2p": 41, "N 2p": 11, "H 1s": 5, "the rest": 2}, "shares_within_0.3_eV_of_the_conduction_band_bottom_percent": {"C 2p": 86, "H 1s": 4, "O 2p": 1, "the rest": 9}, "shares_of_the_highest_filled_state_percent": {"C 2p": 46, "O 2p": 34, "N 2p": 12, "H 1s": 6, "the rest": 2}, "shares_of_the_lowest_empty_state_percent": {"C 2p": 83, "H 1s": 7, "O 2p": 1, "N 2p": 1, "the rest": 10}}, "ground_state": {"method": "r²SCAN+rVV10", "program": "our DFT code", "energy_above_hull_meV_per_atom": 150, "magnetic_order": "none"}, "notes_on_the_results": {"notes": ["What a shell has below the lowest energy that is counted, as in the 2s bands of N, O and F, is left out, so its count can be short. That limit may run through a band here, so the marks and centres of N 2p may depend on it.", "The remaining notes are on the crystal's structure and ground state.", "Its volume ends 8% smaller than in the measured structure from which it began. The calculation leaves out thermal and zero-point expansion."]}, "run_times": {"this_property": ["Our DFT code, r²SCAN+rVV10 single point with density of states (68 atoms, 36 k-points, 336-point k-mesh for the density of states): 4.5 min on 16 vCPUs (Intel Xeon)."]}}